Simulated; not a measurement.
{"formula": "Zn4O(AsO4)2", "space_group": "P2_1/c", "property": "point defect", "of": {"defect": "Li on Zn's site", "site": ["Zn", "4e", 0.0162, 0.1927, 0.0059]}, "method": {"name": "DD-RSH-CAM supercell at one k-point, with the atoms held where r²SCAN left them after a search in PBEsol, and corrected for its size", "program": "VASP 6.6.1, with our DFT code for the band gap and the permittivities, and pydefect 0.10.1 for the correction", "known_error": "Four deep acceptors' levels were 0.4 to 1.2 eV deeper than measured."}, "notes": ["This Li has no valence electron left to give once the defect's charge is −1, so at +1 the further holes are on the host's atoms. Only the nearest neighbours are listed, so longer bonds may be left out.", "In our tests on nine oxides of Zn, Cd or main-group metals, DD-RSH-CAM's gap was always wider than the measured one, by 0.7 eV on average. So this gap may be too wide, and levels may lie nearer one edge or both than is given.", "The remaining notes are on the crystal's structure and ground state.", "The gap of an oxide of Zn, Cd, In or tetravalent Sn in r²SCAN is often half the real one."], "caution": "Some of these results are doubtful; see the notes after them.", "structure": {"cell": {"a": 9.798, "b": 8.184, "c": 10.41, "beta": 120.9}, "sites": [["Zn", "4e", 0.0162, 0.1927, 0.0059], ["Zn", "4e", 0.295, 0.7428, 0.9578], ["Zn", "4e", 0.3457, 0.1816, 0.5226], ["Zn", "4e", 0.3986, 0.0207, 0.8453], ["As", "4e", 0.0013, 0.5166, 0.2146], ["As", "4e", 0.3431, 0.5048, 0.7348], ["O", "4e", 0.022, 0.0001, 0.1363], ["O", "4e", 0.055, 0.6572, 0.8867], ["O", "4e", 0.1053, 0.1709, 0.4043], ["O", "4e", 0.1931, 0.5725, 0.2838], ["O", "4e", 0.2604, 0.6631, 0.6154], ["O", "4e", 0.278, 0.1799, 0.1547], ["O", "4e", 0.3246, 0.5244, 0.8869], ["O", "4e", 0.4545, 0.0147, 0.6927], ["O", "4e", 0.4947, 0.1742, 0.0087]], "relaxed_in": "r²SCAN", "starting_structure": "a measured one from the Crystallography Open Database"}, "values": {"host_band_gap_eV": 5.72, "stable_charges": null, "transition_levels": [{"charges": "+1/0", "above_valence_band_eV": null, "below_conduction_band_eV": null}, {"charges": "0/-1", "above_valence_band_eV": null, "below_conduction_band_eV": null}]}, "ground_state": {"method": "r²SCAN", "program": "our DFT code", "energy_above_hull_meV_per_atom": 0, "magnetic_order": "none"}, "notes_on_the_results": {"notes": ["Charges from +1 to −1 were calculated, in a supercell of 120 atoms whose images lie 10.4 Å apart. There, at one mean-value k-point, away from Γ, VASP relaxed twelve defect structures with PBEsol, and then, with r²SCAN, the best at each charge that the defect held. A relaxation stops, often at its first step in the second functional, once it is predicted to gain under 4 meV more in the first or 8 meV in the second, and that gain is counted. One that runs out of steps may have up to 50 meV left. The size correction (after Kumagai and Oba) uses a static permittivity of 8.8 to 14.5 by axis. Of three sites it is on the one that is lowest at a charge of −1, by 0.06 and 0.09 eV in PBEsol. Its other charges were started only there, and on another site its levels may differ. Of the four sites that Zn has, only three were calculated.", "VASP then ran DD-RSH-CAM on three of the defect's structures and on the perfect cell, with the atoms held. Those are the states that were stable in r²SCAN or might become so, and the hybrid hasn't tested any other charge. The valence-band top is the perfect cell's highest level, moved by r²SCAN's step from its k-point to the true top, and the gap of 5.7 eV is DD-RSH-CAM's by our DFT code. DD-RSH-CAM's share of exact exchange falls from 100% at short range to 28% at long range, which is the inverse of the crystal's electronic permittivity, and is half way between at 0.3 Å.", "The study in r²SCAN has these doubts. A hole traps itself beside it by 0.80 eV, and in the perfect crystal by 0.85 eV, so the defect hardly binds it, and the energy and levels at a charge of 0 aren't counted. The hybrid ran only on its structures, so a level beside a charge of 0 isn't settled here either.", "As the Fermi level rises through the gap, the defect's charge seems to go from +1 to 0, then −1. (+1/0) isn't settled, and came out 0.94 eV above the valence-band top and 4.78 eV below the conduction-band bottom. (0/−1) isn't settled, and came out 1.64 eV above the valence-band top and 4.08 eV below the conduction-band bottom.", "Counting from the valence-band top, the study from r²SCAN's energies, in HSE06's gap of 3.8 eV, has (0/−1) at 0.80 eV. That puts (0/−1) 3.00 eV below HSE06's conduction-band bottom. That study's energy at a charge of 0 isn't plain r²SCAN's, whose self-interaction tends to spread a carrier. The trapped hole's energy is taken from its orbital, as calculated in the same structure without that carrier. Not all of that study's levels are settled.", "At a charge of −1, it has 5 O at 1.99 to 2.34 Å, where Zn had 6 O at 2.01 to 2.34 Å (of which 1 O is now 2.50 Å away). At a charge of 0, with one unpaired electron and 88% of the atoms' spin on two O, it has 5 O at 2.00 to 2.35 Å, where Zn had 6 O at 2.01 to 2.34 Å (of which 1 O is now 2.46 Å away). At a charge of +1, it has 5 O at 1.91 to 2.17 Å, where Zn had 6 O at 2.01 to 2.34 Å (of which 1 O is now 3.04 Å away), and lies 0.5 Å off the site, and one O atom has moved 1.4 Å off its site, and two O have formed a bond of 1.49 Å.", "At a charge of +1, DD-RSH-CAM leaves a force of 1.9 eV/Å, net of any in the perfect cell, on an atom, so that state might gain up to some tenths of an eV by relaxing. With self-interaction taken out, the study in r²SCAN traps a hole 0.80 eV from the valence-band top, at a charge of 0. Methods can differ by half an eV or more on such a carrier, even on one structure.", "No starting structure put a second hole into the first one's distortion, so a state with two may lie lower than any here, which would deepen its level or add one.", "Another form of this crystal is 1 meV per atom lower, so this one may be unstable to a distortion that this supercell can't hold."]}, "run_times": {"this_property": ["Our DFT code, r²SCAN DFPT permittivity and Born charges with their ground state (60 atoms, 24 k-points, further k-points of its own for the field's response): 3.0 min on 16 vCPUs (AMD EPYC).", "Our DFT code, RPA@r²SCAN dielectric matrix at one q-point with its ground state (60 atoms, 1 k-point, 2,988 empty bands, 100 eV screening cutoff): 3.4 min on 16 vCPUs (AMD EPYC).", "Our DFT code, DD-RSH-CAM single point (60 atoms, 20 k-points): 15 min on 32 vCPUs (AMD EPYC).", "Our DFT code, DD-RSH-CAM's screened stand-in single point with band energies (60 atoms, 20 k-points, bands at 1 k-point): 58 min on 32 vCPUs (AMD EPYC).", "Our DFT code, r²SCAN single point (60 atoms, 16 k-points): 12 s on 16 vCPUs (AMD EPYC).", "Our DFT code, HSE06 single point with band energies (60 atoms, 20 k-points, bands at 1 k-point): 49 min on 32 vCPUs (AMD EPYC).", "Our DFT code, r²SCAN single point with band energies (60 atoms, 36 k-points, bands at 4 k-points): 19 s on 16 vCPUs (AMD EPYC).", "Our DFT code, r²SCAN DFPT Γ-point phonons, permittivity and Born charges with their ground state (60 atoms, 24 k-points, further k-points of its own for the field's response): 12 min on 16 vCPUs (AMD EPYC).", "pydefect, finite-size charge corrections, 22 runs: 2 to 4 s each on 4 vCPUs (AMD EPYC), summing to 58 s.", "Its runs, timed or not, include those on the perfect crystal, and the semilocal search for the defect's structures."]}}